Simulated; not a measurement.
{"formula": "NaAlGe", "space_group": "P4/nmm", "property": "optical response and colour of a metal", "method": {"name": "r²SCAN", "program": "dft", "known_error": "In our tests on 21 metals, its reflectance near 633 nm missed the measured one by 4 percentage points in the median, but by 19 to 28 in copper, TiN and AuAl₂, and in an earlier test by 38 in VN."}, "notes": ["The spectrum is that of independent particles, without local fields or spin–orbit coupling. The free electrons' damping isn't calculated, but taken as 0.1 eV. The transitions between bands are smeared by 0.1 eV, and their lifetimes, which would smooth peaks and dips, are left out.", "A reflectance is a flat surface's at normal incidence, and the colour is that of its mirror reflection in daylight. They and ε are means over polarisations. The film is free-standing and has that mean ε, and the sunlight is AM1.5G. The sphere is far smaller than the wavelength, and a value for a range is a mean over photon energy."], "caution": "Some of these results are doubtful; see the notes after them.", "values": {"unscreened_plasma_energy_of_free_electrons_eV": null, "polarisation_of_plasmon_and_onset": "none, as they are those of the mean ε", "lowest_plasmon_eV": null, "interband_onset_eV": 0.43, "reflectance_percent": {"450 nm": 53, "550 nm": 43, "633 nm": 39, "650 nm": 39}, "permittivity_at_633_nm": {"ε1": 19, "ε2": 2.9}, "interband_ε2": {"0.5 eV": 1.9, "0.75 eV": 2.0, "1 eV": 1.1, "1.25 eV": 1.7, "1.5 eV": 1.8, "2 eV": 3.1, "3 eV": 34, "5 eV": 11}, "colour_CIELAB": {"L*": 72, "a*": 1, "b*": -10, "C*": 10}, "sunlight_absorbed_by_an_opaque_piece_percent": 61, "daylight_through_a_10_nm_film_percent": 34, "width_of_hyperbolic_range_eV": 0.07, "absorption_of_a_small_sphere_in_water_um2_per_um3": {"400 to 700 nm": 3.0, "700 to 1350 nm": 0.77}, "mean_interband_ε2_from_800_to_2500_nm": 1.8}, "structure": {"origin_choice": 2, "cell": {"a": 4.144, "c": 7.357}, "sites": [["Na", "2c", 0.25, 0.25, 0.3614], ["Al", "2a", 0.75, 0.25, 0], ["Ge", "2c", 0.25, 0.25, 0.7863]], "relaxed_in": "r²SCAN", "starting_structure": "a measured one from the Crystallography Open Database"}, "ground_state": {"method": "r²SCAN", "program": "dft", "energy_above_hull_meV_per_atom": 0, "magnetic_order": "none"}, "notes_on_the_results": {"notes": ["In this method it is a semimetal, whose few free carriers depend on how the Fermi level is smeared. Their plasma energy comes out about 1.5 eV (1.8 across c and 0.3 along c), which is too rough to count as a value, and the plasmon gets none either.", "Up to 8 eV, the mean ε₂ of the transitions between bands has local peaks of 3.4 at 0.6 eV and 35 at 3.2 eV. It first reaches 1 at 0.43 eV.", "At 633 nm, depending on the polarisation, it reflects 41% across c and 36% along c, a contrast of 5 points.", "The absorption of a small sphere of it in water has no strong, clear peak between 0.5 and 5 eV, but rises to 41 μm² per μm³ by 5 eV. The sphere's plasmon needs ε₁ near −3.5 and a small ε₂.", "From 0.3 eV, the lowest energy that is looked at, to 0.37 eV the crystal is hyperbolic: ε₁ is negative for one polarisation and positive for another, and in both larger in size than ε₂. The loss matters least at 0.30 eV, where ε is −19 + 12i across c and 11 + 0.42i along c. Its upper end is set by the negative ε₁, and just beyond it ε is −5.8 + 6.7i across c.", "The remaining notes are on the crystal's structure and ground state.", "The ground state's bands, in r²SCAN, touch or overlap only slightly, and that functional can close a real gap."]}, "run_times": {"this_property": ["r²SCAN single point with independent-particle optics (6 atoms, 486 k-points, 37 empty bands): 2.3 min on 4 vCPUs (AMD EPYC)."]}}